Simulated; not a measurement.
{"formula": "Nd2NCl2F", "space_group": "Ibam", "property": "effective masses", "method": {"name": "r²SCAN without spin–orbit coupling or phonons, as the bare bands' conductivity masses, averaged over each edge's carriers at 300 K", "program": "Our DFT code and BoltzTraP2 26.3.1", "known_error": "We have no test with 4f electrons in the core, and in our tests against HSE06 with spin–orbit coupling, r²SCAN's mean masses were 8% off for the electrons of 12 semiconductors and 13% off for the holes of nine, which were mostly too light."}, "notes": ["A carrier's mass is the harmonic mean over directions.", "The distance to the next band is the least at one k-point, among the states within 0.1 eV of the edge.", "Real 4f levels, which are left out, can lie within the gap, and then take the place of a band edge.", "Coordinates of k are in the reciprocal axes of the conventional cell.", "The remaining notes are on the crystal's structure and ground state.", "Nd is calculated as trivalent, with its 4f electrons held in the core, so their moment and levels are left out. Its PAW file is pslibrary's, regenerated with an added f projector that was set by agreement with VASP.", "The gap in r²SCAN is usually too narrow, but the 4f levels that are left out, above all Pr's and Tb's, can really lie inside a wide gap, and make the real one narrower still."], "structure": {"cell": {"a": 5.822, "b": 13.546, "c": 5.885}, "sites": [["Nd", "8j", 0.2171, 0.0904, 0], ["N", "4a", 0, 0, 0.25], ["Cl", "8j", 0.2233, 0.3146, 0], ["F", "4b", 0.5, 0, 0.25]], "relaxed_in": "r²SCAN", "starting_structure": "a calculated one, made by putting other elements into a structure from the Materials Project or the Crystallography Open Database and relaxing it with the learned potential PET-OMat"}, "values": {"electron_mass_mₑ": 0.63, "electron_masses_by_direction_mₑ": {"along a": 0.52, "along c": 0.57, "along b": 0.95}, "electron_density_of_states_mass_mₑ": 0.64, "effective_density_of_conduction_states_at_300_K_per_cm3": 1.3e+19, "conduction_bottom_at": "Γ", "distance_to_the_next_conduction_band_eV": 0.97, "hole_mass_mₑ": 1.8, "hole_masses_by_direction_mₑ": {"along c": 0.64, "along a": 9.5, "along b": 48}, "hole_density_of_states_mass_mₑ": 5.5, "effective_density_of_valence_states_at_300_K_per_cm3": 3.2e+20, "valence_top_at": "zone-boundary point k = (0.5, 0.5, 0)", "distance_to_the_next_valence_band_eV": 0.3}, "ground_state": {"method": "r²SCAN", "program": "our DFT code", "energy_above_hull_meV_per_atom": 0, "magnetic_order_without_4f_moments": "none"}, "run_times": {"this_property": ["Our DFT code, r²SCAN single point with band energies, 2 runs (12 atoms, 36 k-points): 13 s (bands at 1 k-point) and 21 s (bands at 50 k-points) on 4 vCPUs (Intel Xeon).", "Our DFT code, r²SCAN single point with band energies, 4 runs (12 atoms, 36 k-points): from 5 s (bands at 187 k-points) to 17 s (bands at 320 k-points) on 16 vCPUs, summing to 42 s.", "BoltzTraP2, band interpolation and Boltzmann transport (12 atoms, 4 bands, 449 irreducible k-points): 3 s on 4 vCPUs (AMD EPYC).", "Together these used 14 vCPU-minutes."]}}